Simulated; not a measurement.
{"formula": "TiTa2Nb2", "space_group": "C2/m", "property": "plasma frequency and Fermi velocity", "method": {"name": "r²SCAN", "program": "The DFT code and BoltzTraP2 26.3.1", "known_error": "In our tests on 28 metals, its plasma frequencies missed the measured ones by 13% in the median and were mostly too high, most of all in the magnets Fe and FeSn, at 1.7 and 2.6 times the measured."}, "notes": ["BoltzTraP2 interpolated the bands from 13761 irreducible k-points. The sums over the Fermi surface are at 300 K, without spin–orbit coupling. The plasma frequency is Drude's, unscreened. All electrons are taken to have one mean free path λ, which isn't calculated. Correlations that make electrons heavier are left out."], "values": {"plasma_frequency_eV": 5.75, "rms_fermi_velocity_1e5_m_per_s": 3.77, "resistivity_times_mean_free_path_1e-16_ohm_m2": 6.22, "lowest_plasma_frequency_eV": 5.6, "highest_plasma_frequency_eV": 5.98, "resistivity_times_mean_free_path_along_best_axis_1e-16_ohm_m2": 5.98, "resistivity_times_mean_free_path_along_worst_axis_1e-16_ohm_m2": 6.6}, "structure": {"cell": {"a": 13.615, "b": 4.642, "c": 2.851, "beta": 98.08}, "sites": [["Ti", "2a", 0, 0, 0], ["Ta", "4i", 0.2001, 0, 0.7699], ["Nb", "4i", 0.4013, 0, 0.5837]], "relaxed_in": "r²SCAN", "starting_structure": "a calculated one from the Alexandria database"}, "ground_state": {"method": "r²SCAN", "program": "dft", "energy_above_hull_meV_per_atom": 29, "magnetic_order": "none"}, "notes_on_the_results": {"notes": ["The plasma frequency is 5.98 eV at 6° from the normal to the ab plane, 5.68 at 6° from a and 5.60 along b, with a root mean square of 5.75. On their own k-mesh, these sums have 1.59 states per eV and atom at the Fermi level.", "The resistivity times λ is 5.98 × 10⁻¹⁶ Ω m² normal to the ab plane, 6.12 along a and 6.60 along b, with a harmonic mean of 6.22."]}, "run_times": {"this_property": ["r²SCAN single point with band energies, 5 runs (5 atoms, 528 k-points): from 15 s to 20 s (both of those: bands at 320 k-points) on 4 vCPUs (AMD EPYC), summing to 88 s.", "r²SCAN single point with band energies, 11 runs (5 atoms, 528 k-points): from 10 s (bands at 651 k-points) to 22 s (bands at 2,294 k-points) on 16 vCPUs (AMD EPYC), summing to 2.7 min.", "BoltzTraP2, band interpolation and Boltzmann transport, 3 runs (5 atoms, 7 bands): from 4 s (237 irreducible k-points) to 18 s (1,796 irreducible k-points) on 4 vCPUs (AMD EPYC), summing to 28 s.", "BoltzTraP2, band interpolation and Boltzmann transport, 2 runs (5 atoms, 7 bands): 65 s (4,893 irreducible k-points) and 11 min (13,761 irreducible k-points) on 32 vCPUs.", "Together these used 7.2 vCPU-hours."]}}